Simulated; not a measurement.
{"step": "MoO(C6H6)* → MoO* + C6H6*", "abbreviations": {"C6H6": "benzene, C6H6"}, "face": "Mo(321)", "about": "Part of a network of reactions for the thermal atomic layer deposition of Mo on itself. The slab was cut from the crystal at rev-vdW-DF2's lattice (a = 3.149 Å), and is 8.2 Å thick, with its lowest 45% of atoms held. It has narrow (110) terraces, between close-packed steps. In rev-vdW-DF2's tests of this slab with Cl, CO and an adatom, a finer k-mesh than the energies' moved an energy of adsorption by up to 0.02 eV (0.9%), a wider cell (where the site was the same) by 0.010 eV (0.5%), and more held layers by 0.007 eV (0.4%), where the percentages are of those energies' mean size.", "method": "Plane-wave PAW DFT in our DFT code. rev-vdW-DF2 made the structures and vibrations, from starts that learned potentials proposed, and r²SCAN+rVV10, optB88-vdW and RPBE are single points on those structures. optB88-vdW is close kin to rev-vdW-DF2, so their agreement shows little, and RPBE has no dispersion, so it binds large fragments too weakly. A star marks what is adsorbed. Each fragment is alone in its cell on a clean face, where a film that grows is crowded and rough. Energies are electronic, with no zero-point energy unless they say so. The slab is Mo66, with its lowest 30 atoms held, in a cell of 1.11 nm² by 25 Å, with a dipole correction. Its k-mesh is 2×2 shifted for structures and 3×3 for energies, which are extrapolated from a Gaussian smearing of 0.2 eV. Each energy had a search for lower electronic states. rev-vdW-DF2's also tested for a magnet, and the other methods have spin only where it found one. Wavenumbers are with the slab held still, so by the reduced mass the stretch of a bond to one of its atoms is too low, by up to about half where that atom is much the lighter. Reactants and products are each at their lowest found, and apart, from runs that aren't among those timed here. Atoms count as bonded within 1.22 times the sum of their covalent radii plus 0.1 Å, and hollows of different stacking aren't told apart.", "search": "The learned potential PET-MAD began 32 scans, and refined the lowest, which it also tried at 24 other places. Another learned potential climbed from 32 copies of the lowest tops. DFT tried 2 of the lowest paths, and a lower one may exist. Moves between sites and conformers are taken to be faster than the step. One calculator jumped between all these structures, which is the likely cause of any warning on its trajectory's energy.", "known_errors": ["Against 15 barriers of small molecules on Ru, Rh, Ir and NiAl, derived from measurements (three are those of functionals that match molecular beams, one of them RPBE), the mean absolute error was 0.41 eV (46% of the mean size) in rev-vdW-DF2, 0.50 (55%) in r²SCAN+rVV10, 0.35 (39%) in optB88-vdW and 0.16 (18%) in RPBE. On average rev-vdW-DF2 put the 7 from the gas 0.56 eV (77%) too low, the 5 splittings on the surface 0.29 eV (31%) too low and the 3 recombinations 0.28 eV (22%) too high. In rev-vdW-DF2, 29 differences between them of over 0.2 eV (0.87 on average) were 58% off, and 86% had the right sign. So rev-vdW-DF2 missed our pass mark (0.2 eV and 25%, with differences under 50% off and 85% right in sign). RPBE met it. Trends between faces are barely tested. No measured case had a halogen, a precursor or a large ligand, or was on Mo or a silicide.", "In all 26 whole reactions that were checked against tabulated enthalpies (of metal halides, carbonyls and RuO₄), all four methods put the way from the gaseous precursor to the film too far uphill, by a mean 1.6 to 1.9 eV a molecule (47% to 57% of the mean size). Their spread doesn't show this error, and how it's shared among the steps is unknown.", "A random 162 steps were searched again on PET-MAD alone, about three times as hard and from another seed. In rev-vdW-DF2 its top was over 0.1 eV lower (about 14% of a typical barrier) in 24, and that much higher in 11. Only 10 of the lower ones were converged saddles that lead to the products, and those were at most 0.5 eV lower.", "As a test of the program alone, VASP made r²SCAN+rVV10 single points on the same structures for 1099 steps of smaller fragments without spin. Its barriers differed from our DFT code's by a mean 0.004 eV (0.6% of their mean size), and by at most 0.03."], "outcome": "In DFT a rough band between a minimum of the reactants and one of the products showed no saddle above both, so the top is the highest minimum on it.", "top_above_the_reactants_eV": {"rev-vdW-DF2": 0.38, "r²SCAN+rVV10": 0.42, "optB88-vdW": 0.33, "RPBE": 0.33, "range": "0.09 eV, 25% of their mean size (0.09 eV without RPBE)"}, "reaction_energy_eV": {"rev-vdW-DF2": 0.19, "r²SCAN+rVV10": 0.21, "optB88-vdW": 0.15, "RPBE": 0.07, "range": "0.14 eV, 90% of their mean size (0.06 eV without RPBE)", "signs": "agree"}, "rates": {"about": "By transition-state theory, at kT/h over the highest in free energy of the top and the two sides, with no tunnelling, diffusion or count of equivalent paths. Where two fragments meet, a constant is per site, and is to be multiplied by both coverages. The adsorbate's atoms vibrate harmonically on a rigid slab, with imaginary modes and those under 50 cm⁻¹ raised to that, which understates the entropy of what is loosely bound.", "°C": [200, 300, 400], "forward": {"rev-vdW-DF2_zero_point_change_to_the_top_eV": 0.03, "rev-vdW-DF2_prefactor_over_the_top_at_300_°C_per_s": "3.8e+13", "log10_rate_constant_per_s": {"rev-vdW-DF2": [9.1, 9.9, 10.6], "r²SCAN+rVV10": [8.7, 9.7, 10.3], "optB88-vdW": [9.6, 10.4, 11.0], "RPBE": [9.6, 10.4, 11.0], "range": [0.9, 0.7, 0.7], "range_without_RPBE": [0.9, 0.7, 0.7]}}, "backward": {"rev-vdW-DF2_zero_point_change_to_the_top_eV": 0.01, "rev-vdW-DF2_prefactor_over_the_top_at_300_°C_per_s": "2.1e+13", "log10_rate_constant_per_s": {"rev-vdW-DF2": [11.1, 11.5, 11.9], "r²SCAN+rVV10": [10.9, 11.4, 11.8], "optB88-vdW": [11.2, 11.6, 12.0], "RPBE": [10.3, 10.9, 11.4], "range": [0.9, 0.7, 0.6], "range_without_RPBE": [0.3, 0.2, 0.2]}}}, "in_rev-vdW-DF2": {"apart": {"MoO(C6H6)*": "Mo to 6 Mo; C to 1 Mo (×2); C to 2 Mo (×4); O to 2 Mo", "MoO*": "Mo to 6 Mo; O to 2 Mo", "C6H6*": "C to 2 Mo (×4); C to 1 Mo (×2)"}, "along_the_path": {"before": {"eV_against_the_top_on_the_structures_mesh": -0.41, "parting_Mo1–C2_Å": 2.57, "bonded": "Mo to 6 Mo; C to 1 Mo (×2); C to 2 Mo (×4); O to 2 Mo"}, "top": {"eV_against_the_top_on_the_structures_mesh": 0.0, "parting_Mo1–C2_Å": 3.36, "bonded": "Mo to 6 Mo; C to 2 Mo (×4); C to 1 Mo (×2); O to 2 Mo"}, "after": {"eV_against_the_top_on_the_structures_mesh": 0.0, "parting_Mo1–C2_Å": 3.36, "bonded": "Mo to 6 Mo; C to 2 Mo (×4); C to 1 Mo (×2); O to 2 Mo"}}, "at_the_top": {"bonds_to_the_slab_Å": {"Mo1–Mo(s)": [2.39, 2.59, 2.71, 2.88, 2.93, 3.09], "C2–Mo(s)": [2.46, 2.64], "C4–Mo(s)": [2.54, 2.59], "C6–Mo(s)": [2.21], "C8–Mo(s)": [2.36, 2.53], "C10–Mo(s)": [2.43, 2.61], "C12–Mo(s)": [2.27], "O14–Mo(s)": [2.02, 2.08]}, "own_bonds_Å": {"C2–C4": 1.46, "C4–C6": 1.43, "C6–C8": 1.46, "C8–C10": 1.47, "C2–C12": 1.45, "C10–C12": 1.43, "Mo1–O14": 2.06}, "bader_charge_e": -1.74, "bader_charges_e": {"Mo1": 0.29, "C2": -0.2, "C4": -0.17, "C6": -0.19, "C8": -0.25, "C10": -0.19, "C12": -0.17, "O14": -1.11}, "work_function_eV": {"clean": 4.45, "with_it": 3.97}, "d_band_centre_of_the_bonded_atoms_when_clean_eV": -0.19, "largest_move_of_a_slab_atom_Å": 0.14, "wavenumbers_cm-1": "87 109 120 132 135 204 216 247 280 309 346 360 448 494 535 556 581 669 682 730 783 797 814 856 895 940 970 1074 1094 1120 1280 1290 1346 1358 1365 1394 2988 3000 3038 3041 3077 3081", "structure_Å": "Mo1 0.00 0.00 0.68; C2 -1.14 3.05 1.48; H3 -1.51 2.03 1.62; C4 0.23 3.35 1.86; H5 0.86 2.53 2.21; C6 0.62 4.68 2.23; H7 1.48 4.84 2.88; C8 -0.33 5.77 2.03; H9 -0.12 6.70 2.57; C10 -1.75 5.43 1.81; H11 -2.51 6.13 2.15; C12 -2.16 4.08 1.61; H13 -3.18 3.78 1.84; O14 -1.56 -1.10 1.47; Mo(s) 1.12 -1.71 -1.42; Mo(s) -0.92 0.20 -1.52; Mo(s) 0.08 2.58 -0.60; Mo(s) 2.08 0.71 -0.70; Mo(s) -0.90 -2.47 0.05; Mo(s) -2.98 -0.61 0.12; Mo(s) -1.91 4.47 -0.61; Mo(s) 1.08 4.97 0.09; Mo(s) -0.93 6.89 0.04"}}, "notes_on_the_results": {"doubts": ["MoO(C6H6)* has a ring that lies on the slab, and holds its Mo by only one carbon, so it's well on the way to splitting."]}, "run_times": ["a search for a fragment's poses with the learned potential PET-MAD (80 atoms): 883 s on 16 vCPUs (Intel Xeon).", "a search for a step's saddles with the learned potential PET-MAD (80 atoms): 1,101 s on 16 vCPUs (AMD EPYC).", "rev-vdW-DF2 search for a saddle and its ends in our DFT code, with the learned potential PET-MAD choosing the steps, 2 runs (80 atoms): 754 to 3,061 s each on 16 vCPUs (Intel Xeon).", "rev-vdW-DF2 relaxation of a slab in our DFT code (66 atoms): 29 s on 16 vCPUs (AMD EPYC).", "rev-vdW-DF2 single point on a slab in our DFT code, with a search for lower electronic states, 3 runs (66 to 80 atoms): 16 to 366 s each on 16 vCPUs (AMD EPYC).", "r²SCAN+rVV10 single point on a slab in our DFT code, with a search for lower electronic states, 2 runs (66 to 80 atoms): 117 to 185 s each on 16 vCPUs (AMD EPYC).", "optB88-vdW single point on a slab in our DFT code, with a search for lower electronic states, 2 runs (66 to 80 atoms): 36 to 116 s each on 16 vCPUs (AMD EPYC, Intel Xeon).", "RPBE single point on a slab in our DFT code, with a search for lower electronic states, 2 runs (66 to 80 atoms): 34 to 47 s each on 16 vCPUs (AMD EPYC).", "searches for saddles and their ends with a learned potential, and not DFT (80 atoms): 34 s on one shared H100.", "rev-vdW-DF2 force constants of an adsorbate by finite differences in our DFT code, 3 runs (80 atoms): 397 to 914 s each on 16 vCPUs (AMD EPYC, Intel Xeon)."]}